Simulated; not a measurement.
{"formula": "Pd2AuIn", "space_group": "Pmma", "property": "plasma frequency and Fermi velocity", "method": {"name": "r²SCAN", "program": "The DFT code and BoltzTraP2 26.3.1", "known_error": "In our tests on 28 metals, its plasma frequencies missed the measured ones by 13% in the median and were mostly too high, most of all in the magnets Fe and FeSn, at 1.7 and 2.6 times the measured."}, "notes": ["The sums over the Fermi surface are at 300 K, without spin–orbit coupling. The plasma frequency is Drude's, unscreened. All electrons are taken to have one mean free path λ, which isn't calculated. Correlations that make electrons heavier are left out."], "caution": "Some of these results are doubtful; see the notes after them.", "values": {"plasma_frequency_eV": 5.54, "rms_fermi_velocity_1e5_m_per_s": 8.7, "resistivity_times_mean_free_path_1e-16_ohm_m2": 14.7, "lowest_plasma_frequency_eV": 4.75, "highest_plasma_frequency_eV": 6.7, "resistivity_times_mean_free_path_along_best_axis_1e-16_ohm_m2": 10.6, "resistivity_times_mean_free_path_along_worst_axis_1e-16_ohm_m2": 20.3}, "structure": {"cell": {"a": 4.227, "b": 3.807, "c": 8.316}, "sites": [["Pd", "2e", 0.25, 0, 0.1167], ["Pd", "2e", 0.25, 0, 0.6262], ["Au", "2f", 0.25, 0.5, 0.3777], ["In", "2f", 0.25, 0.5, 0.8602]], "relaxed_in": "r²SCAN", "starting_structure": "a calculated one from the Alexandria database"}, "ground_state": {"method": "r²SCAN", "program": "dft", "energy_above_hull_meV_per_atom": 49, "magnetic_order": "none"}, "notes_on_the_results": {"notes": ["The plasma frequency is 6.70 eV along b, 4.96 along a and 4.75 along c, with a root mean square of 5.54. On their own k-mesh, these sums have 0.26 states per eV and atom at the Fermi level.", "The resistivity times λ is 10.6 × 10⁻¹⁶ Ω m² along b, 16.5 along a and 20.3 along c, with a harmonic mean of 14.7.", "A check of the slopes at some points suggests that the interpolation makes the plasma frequency about 3% too low.", "The remaining notes are on the crystal's structure and ground state.", "The crystal lies 49 meV per atom above another structure of this formula, one from OQMD in space group P4/mmm."]}, "run_times": {"this_property": ["r²SCAN single point with band energies (8 atoms, 320 k-points, bands at 107 k-points): 24 s on 4 vCPUs (Intel Xeon).", "r²SCAN single point with band energies, 24 runs (8 atoms, 320 k-points): from 8 s (bands at 273 k-points) to 50 s (bands at 320 k-points) on 16 vCPUs, summing to 8.8 min.", "BoltzTraP2, band interpolation and Boltzmann transport, 4 runs (8 atoms, 6 bands): from 7 s (107 irreducible k-points) to 21 s (1,728 irreducible k-points) on 4 vCPUs (AMD EPYC), summing to 48 s.", "BoltzTraP2, band interpolation and Boltzmann transport, 2 runs (8 atoms, 6 bands): 63 s (4,752 irreducible k-points) and 11 min (12,950 irreducible k-points) on 32 vCPUs.", "Together these used 8.7 vCPU-hours."]}}